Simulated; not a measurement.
{"formula": "TmIn3", "space_group": "Pm-3m", "property": "relaxed structure and formation energy", "method": {"name": "r²SCAN", "program": "our DFT code", "known_error": "On compounds of trivalent lanthanides with 4f in the core in our tests, it missed measured volumes by 1.5% and five formation enthalpies by 0.1 eV per atom on average. Its competing phases and elements may have used one too. Put on one zero, their energies agreed within 0.13 meV per atom in nine of ten, but about one magnetic run in fifty ended in another state."}, "notes": ["A learned potential took the relaxation's first steps, and DFT finished it. No distortion of lower symmetry was looked for, except any that an order of spins or orbitals brings, so the crystal may be unstable against one.", "The hull is built from a list of measured and predicted phases of these elements, in the same method. Most of those were relaxed by a learned potential and then loosely by DFT, which in a few left the potential's cell as it was.", "The states at the Fermi level are averaged over about 0.1 eV.", "Tm is calculated as trivalent, with its 4f electrons held in the core, so their moment and levels are left out. Its PAW file is pslibrary's, regenerated with an added f projector that was set by agreement with VASP.", "Holding 4f in the core leaves false steps in formation energy from one lanthanide to the next. The energy above the hull mostly cancels these steps. A frozen 4f shell overstates the lanthanides' contraction. In our r²SCAN tests against measured cells, insulators' volumes were typically 2% too large with Pr or Nd and 1 to 2% too small with Dy to Tm, against 0.5% too large with Y, La or Lu."], "structure": {"cell": {"a": 4.574}, "sites": [["Tm", "1a", 0, 0, 0], ["In", "3c", 0, 0.5, 0.5]], "relaxed_in": "r²SCAN", "before_relaxation": {"source": "a measured one from the Crystallography Open Database", "space_group": "Pm-3m", "cell": {"a": 4.549}, "sites": [["Tm", "1a", 0, 0, 0], ["In", "3c", 0, 0.5, 0.5]]}}, "values": {"formation_energy_eV_per_atom": -0.479, "energy_above_hull_meV_per_atom": 0, "band_gap_eV": 0.0, "states_at_fermi_level_per_eV_per_atom": 0.48, "unenhanced_sommerfeld_coefficient_mJ_per_K2_per_mol_of_atoms": 1.13, "density_g_per_cm3": 8.91, "volume_Å3_per_atom": 23.93, "magnetic_order_without_4f_moments": "none", "dimensions_of_bonding": 3, "is_polar": false, "nearest_neighbours_Å": {"Tm–In": 3.23}, "neighbours": {"Tm": "12 In at 3.23 Å [cuboctahedron]", "In": "4 Tm at 3.23 Å and 8 In at 3.23 Å [cuboctahedron]"}, "lowest_mixture_of_other_formulas": [{"formula": "TmIn2", "space_group": "Cmmm", "share_of_atoms": 0.6, "formation_energy_eV_per_atom": -0.53, "structure_is_by_analogy": true}, {"formula": "TmIn7", "space_group": "Fm-3m", "share_of_atoms": 0.4, "formation_energy_eV_per_atom": -0.199, "structure_is_from": "Alexandria"}], "energy_above_that_mixture_meV_per_atom": -81}, "measured": ["Measured at an unlisted temperature: a = 4.549 Å (Yatsenko et al., Journal of the Less-Common Metals 90, 95, 1983; COD 1539395). The relaxed volume is 1.7% larger.", "Measured: band gap 0 eV (metallic, no gap).", "Measured: volume 23.53 Å³/atom (diffraction).", "Measured: volume 22.10 Å³/atom (diffraction)."], "notes_on_the_results": {"notes": ["The formation energy is relative to hcp Tm (taken without spin, though weak 5d moments would lower it by about 25 meV per atom) and tetragonal In.", "Learned potentials relaxed some other structures of this formula and put them higher, and DFT didn't calculate them. The nearest is in space group P6_3/mmc, and is estimated to lie about 70 meV per atom higher.", "The relaxed crystal is itself among the listed phases, one from the Materials Project, and the Materials Project or the COD lists a sample in its space group.", "No lower state came from starting with parallel or opposed spins."]}, "run_times": {"relaxation_and_ground_state": ["Our DFT code, r²SCAN single point, 8 runs: from 4 s (4 atoms, 5×5×5 k-mesh, spin-polarised) to 12 s (8 atoms, 250 k-points, spin-polarised, light settings) on 4 vCPUs (Intel Xeon), summing to 65 s.", "Our DFT code, r²SCAN relaxation (4 atoms, 500 k-points, 5 steps): 9 s on 4 vCPUs (Intel Xeon).", "Our DFT code, r²SCAN relaxation (4 atoms, 2,916 k-points, 4 steps): 4 s on 16 vCPUs (AMD EPYC).", "Our DFT code, r²SCAN single point with band energies (4 atoms, 500 k-points, bands at 91 k-points): 6 s on 4 vCPUs (Intel Xeon).", "Together these used 6.4 vCPU-minutes."]}}